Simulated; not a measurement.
{"fragment": "CH2CCH2", "formula": "C3H4", "face": "Mo(321)", "about": "Part of a network of reactions for the thermal atomic layer deposition of Mo on itself. The slab was cut from the crystal at rev-vdW-DF2's lattice (a = 3.149 Å), and is 8.2 Å thick, with its lowest 45% of atoms held. It has narrow (110) terraces, between close-packed steps. In rev-vdW-DF2's tests of this slab with Cl, CO and an adatom, a finer k-mesh than the energies' moved an energy of adsorption by up to 0.02 eV (0.9%), a wider cell (where the site was the same) by 0.010 eV (0.5%), and more held layers by 0.007 eV (0.4%), where the percentages are of those energies' mean size.", "method": "Plane-wave PAW DFT. rev-vdW-DF2 made the structures and vibrations, from starts that learned potentials proposed, and r²SCAN+rVV10, optB88-vdW and RPBE are single points on those structures. optB88-vdW is close kin to rev-vdW-DF2, so their agreement shows little, and RPBE has no dispersion, so it binds large fragments too weakly. A star marks what is adsorbed. Each fragment is alone in its cell on a clean face, where a film that grows is crowded and rough. Energies are electronic, with no zero-point energy unless they say so. The slab is Mo66, with its lowest 30 atoms held, in a cell of 1.11 nm² by 25 Å, with a dipole correction. Its k-mesh is 2×2 shifted for structures and 3×3 for energies, which are extrapolated from a Gaussian smearing of 0.2 eV. Each energy had a search for lower electronic states. rev-vdW-DF2's also tested for a magnet, and the other methods have spin only where it found one. Free molecules and solids were relaxed in rev-vdW-DF2 too, in cells and meshes of their own, and each method has one cutoff for them and the slab. Atoms count as bonded within 1.22 times the sum of their covalent radii plus 0.1 Å, and hollows of different stacking aren't told apart. Wavenumbers are with the slab held still, so by the reduced mass the stretch of a bond to one of its atoms is too low, by up to about half where that atom is much the lighter.", "search": "The learned potential PET-MAD relaxed 112 starts, which were made by docking it at random sites. It then tried 64 changes to the lowest. Another learned potential relaxed 144 more starts. DFT relaxed 5 of the proposed structures.", "known_errors": ["Against 9 binding energies of H, O and small molecules on Ru, Rh and Ir, derived from measurements, the mean absolute error was 0.33 eV (29% of the mean size) in rev-vdW-DF2, 0.49 (43%) in r²SCAN+rVV10, 0.33 (29%) in optB88-vdW and 0.29 (25%) in RPBE. In rev-vdW-DF2, all of them were too strong. RPBE's error is mostly that of NH₃ and two alkanes, which it binds too weakly or not at all. In rev-vdW-DF2, 7 differences between them of over 0.2 eV (0.61 on average) were 25% off, and 100% had the right sign. So rev-vdW-DF2 missed our pass mark (0.2 eV and 25%, with differences under 50% off and 85% right in sign). Trends between faces are barely tested. No measured case had a halogen, a precursor or a large ligand, or was on Mo or a compound.", "A random 75 early fragments were searched again, about three times as hard and from another seed. In rev-vdW-DF2 that found a state over 0.1 eV lower (3% of a mean formation energy) in 6 of them, by at most 0.8 eV. The larger ones among them had had about 50 to 65 starts on PET-MAD, where later ones have 112."], "first_starts_that_became_something_else_on_PET-MAD": {"cyclo[CCH2CH2]*": 1}, "adsorption_energy_eV": {"reaction": "CH2CCH2(g) → CH2CCH2*", "rev-vdW-DF2": -3.04, "r²SCAN+rVV10": -3.38, "optB88-vdW": -2.8, "RPBE": -1.86, "range": "1.52 eV, 55% of their mean size (0.58 eV without RPBE)", "signs": "agree"}, "formation_energy_eV": {"reaction": "3 CH4(g) → CH2CCH2* + 4 H2(g)", "rev-vdW-DF2": 1.66, "r²SCAN+rVV10": 1.82, "optB88-vdW": 1.84, "RPBE": 2.98, "range": "1.32 eV, 64% of their mean size (0.18 eV without RPBE)", "signs": "agree"}, "desorption": {"about": "Whole, by detailed balance with an ideal gas, assuming that every collision sticks with no barrier, on 15 sites a nm². It may react sooner. The adsorbate's atoms vibrate harmonically on a rigid slab, with imaginary modes and those under 50 cm⁻¹ raised to that, which understates the entropy of what is loosely bound.", "°C": [200, 300, 400], "rev-vdW-DF2_zero_point_change_on_adsorbing_eV": -0.05, "free_energy_of_adsorption_at_10_Pa_eV": {"rev-vdW-DF2": [-1.79, -1.52, -1.24], "r²SCAN+rVV10": [-2.13, -1.85, -1.58], "optB88-vdW": [-1.55, -1.27, -1.0], "RPBE": [-0.61, -0.33, -0.06]}, "log10_rate_constant_per_s": {"rev-vdW-DF2": [-15.0, -9.3, -5.3], "r²SCAN+rVV10": [-18.5, -12.2, -7.8], "optB88-vdW": [-12.4, -7.1, -3.5], "RPBE": [-2.4, 1.1, 3.6], "range": [16.1, 13.3, 11.4], "range_without_RPBE": [6.1, 5.1, 4.3]}}, "in_rev-vdW-DF2": {"bonded": "C to 3 Mo (×2); H to 1 Mo (×2); C to 2 Mo", "bonds_to_the_slab_Å": {"C1–Mo(s)": [2.35, 2.39, 2.43], "H2–Mo(s)": [2.12], "C4–Mo(s)": [2.15, 2.17, 2.27], "C5–Mo(s)": [2.17, 2.39], "H7–Mo(s)": [2.02]}, "own_bonds_Å": {"C1–H2": 1.14, "C1–H3": 1.12, "C1–C4": 1.49, "C4–C5": 1.46, "C5–H6": 1.1, "C5–H7": 1.16}, "bader_charge_e": -1.31, "bader_charges_e": {"C1": -0.42, "H2": -0.02, "H3": 0.02, "C4": -0.58, "C5": -0.34, "H6": 0.07, "H7": -0.04}, "work_function_eV": {"clean": 4.45, "with_it": 4.21}, "d_band_centre_of_the_bonded_atoms_when_clean_eV": -0.19, "largest_move_of_a_slab_atom_Å": 0.22, "wavenumbers_cm-1": "212 263 275 351 377 415 446 491 605 760 835 954 1022 1076 1184 1290 1497 2294 2477 2733 3003", "poses_and_their_eV_above_it_on_the_structures_mesh": [["C to 3 Mo (×2); H to 1 Mo (×2); C to 2 Mo", 0.0], ["C to 1 Mo; C to 3 Mo (×2); H to 1 Mo", 0.06], ["C to 3 Mo (×2); H to 1 Mo; C to 1 Mo", 0.06], ["C to 1 Mo; C to 3 Mo (×2)", 0.19], ["C to 3 Mo (×3); H to 1 Mo", 0.4]], "structure_Å": "C1 0.00 0.00 0.70; H2 1.01 -0.33 1.13; H3 -0.35 0.86 1.34; C4 -0.95 -1.14 0.69; C5 -1.77 -1.76 1.72; H6 -1.76 -1.34 2.74; H7 -1.70 -2.91 1.87; Mo(s) -0.96 -0.54 -1.37; Mo(s) 0.00 1.92 -0.71; Mo(s) 1.97 0.00 -0.72; Mo(s) -0.91 -3.22 0.04; Mo(s) -3.15 -1.26 0.13"}, "run_times": ["a search for a fragment's poses with the learned potential PET-MAD (73 atoms): 302 s on 16 vCPUs (Intel Xeon).", "relaxations with a learned potential, and not DFT (73 atoms): 21 s on one shared H100.", "rev-vdW-DF2 relaxation of a slab, 6 runs (66 to 73 atoms): 29 to 209 s each on 16 vCPUs (AMD EPYC, Intel Xeon).", "rev-vdW-DF2 single point on a slab, with a search for lower electronic states, 4 runs (66 to 73 atoms): 16 to 471 s each on 16 vCPUs (AMD EPYC, Intel Xeon).", "r²SCAN+rVV10 single point on a slab, with a search for lower electronic states, 2 runs (66 to 73 atoms): 117 to 148 s each on 16 vCPUs (AMD EPYC).", "optB88-vdW single point on a slab, with a search for lower electronic states, 2 runs (66 to 73 atoms): 36 to 78 s each on 16 vCPUs (AMD EPYC).", "RPBE single point on a slab, with a search for lower electronic states, 2 runs (66 to 73 atoms): 34 to 161 s each on 16 vCPUs (AMD EPYC, Intel Xeon).", "rev-vdW-DF2 force constants of an adsorbate by finite differences in the DFT code, 2 runs (73 atoms): 334 to 879 s each on 16 vCPUs (Intel Xeon)."]}